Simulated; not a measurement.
{"formula": "K4PaPu3Te8", "space_group": "R-3m", "property": "Bader charges", "method": {"name": "r²SCAN+rVV10, with Bader's analysis of the density", "program": "our DFT code", "known_error": "In our tests on over 100 crystals, our DFT code's and VASP's mean charges of an element differed by 0.01 e in the median, and by about 0.3 e at most, in perchlorates, where our DFT code's match a calculation with all the electrons."}, "notes": ["A Bader charge is not an oxidation state: in a salt it's usually smaller, and in an alloy it also counts how the atoms share the space.", "Our own script averages the atoms' charges, and gives any maximum of the density on a bond between two like atoms of a non-metal or metalloid to those atoms.", "Electrons between the atoms, as in an electride, count as an atom's unless the density has a maximum there.", "The values leave out spin–orbit coupling.", "The remaining notes are on the crystal's structure and ground state.", "Few compounds of Pa have been made, so a missing competing phase is likelier than usual.", "A partly filled 5f shell has several states in r²SCAN, and a calculation can end in one that is up to 0.1 eV per atom above the lowest, with another gap and another ranking of the magnetic orders. In our tests, r²SCAN's volumes for metals with moments on uranium, plutonium or americium ran from 6% too small to 15% too large.", "r²SCAN+rVV10 can give a metal moments that are too large, or that the real one lacks, and can choose the wrong order."], "caution": "The crystal's structure or ground state is in some doubt; see the notes after the results.", "values": {"mean_charges_e": {"K": 0.79, "Pa": 1.92, "Pu": 1.56, "Te": -1.22}, "mean_basin_volumes_Å3": {"K": 22.4, "Pa": 23.8, "Pu": 24.1, "Te": 50.2}}, "structure": {"cell": {"a": 9.174, "c": 24.176}, "sites": [["K", "3a", 0, 0, 0], ["K", "9e", 0.5, 0, 0], ["Pa", "3b", 0, 0, 0.5], ["Pu", "9d", 0.5, 0, 0.5], ["Te", "6c", 0, 0, 0.239], ["Te", "18h", 0.1629, 0.8371, 0.5716]], "relaxed_in": "r²SCAN+rVV10", "starting_structure": "a calculated one from the Alexandria database"}, "ground_state": {"method": "r²SCAN+rVV10", "program": "our DFT code", "energy_above_hull_meV_per_atom": 0, "magnetic_order": "ferromagnetic", "kind_of_order_is_decided_in_this_method": false}, "notes_on_the_results": {"notes": ["The remaining notes are on the crystal's structure and ground state.", "The ground state's moments on protactinium and plutonium are the spins alone, without the orbital moments that spin–orbit coupling brings. The real moments on protactinium and plutonium, and their order, may be quite different, and in many such metals they vanish.", "The magnetic order is undecided, since the states that were compared may fill their orbitals differently.", "The ground state's Fermi level lies less than 0.1 eV above a gap of about 0.5 eV, with 1 electron between them for every 16 atoms. DFT can miss strong correlation in the 5f bands of protactinium and plutonium, so the real states at the Fermi level may be quite different."]}, "run_times": {"this_property": ["Our DFT code, r²SCAN+rVV10 single point with Bader charges (16 atoms, 432 k-points, spin-polarised): 6.3 min on 32 vCPUs (AMD EPYC)."]}}